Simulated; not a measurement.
{"series": "cyclo[C(CHCH)CHCHCHCH]* → cyclo[C(CCH)CHCHCHCH]* + H*, on the clean faces of conductors", "what_changes": "the face", "about": "These values are gathered from the members' own records, and the series may have further members that aren't given here. A pair of members is compared in the methods that have both. The methods disagree on it if two put it in opposite orders, each by more than any stated margin, and it's otherwise too close to tell if one is within that margin. Signs are counted likewise. A percentage is null where the mean size is within the margin. Agreement between methods doesn't show that they're right.", "quantities": [{"quantity": "the reaction's energy, in eV", "methods_and_checks": ["Plane-wave PAW DFT. rev-vdW-DF2 made the structures and vibrations, from starts that learned potentials proposed, and r²SCAN+rVV10, optB88-vdW and RPBE are single points on those structures. optB88-vdW is close kin to rev-vdW-DF2, so their agreement shows little, and RPBE has no dispersion, so it binds large fragments too weakly. A star marks what is adsorbed. Each fragment is alone in its cell on a clean face, where a film that grows is crowded and rough. Energies are electronic, with no zero-point energy unless they say so. Against 9 binding energies of H, O and small molecules on Ru, Rh and Ir, derived from measurements, the mean absolute error was 0.33 eV (29% of the mean size) in rev-vdW-DF2, 0.49 (43%) in r²SCAN+rVV10, 0.33 (29%) in optB88-vdW and 0.29 (25%) in RPBE. In rev-vdW-DF2, all of them were too strong. RPBE's error is mostly that of NH₃ and two alkanes, which it binds too weakly or not at all. In rev-vdW-DF2, 7 differences between them of over 0.2 eV (0.61 on average) were 25% off, and 100% had the right sign. So rev-vdW-DF2 missed our pass mark (0.2 eV and 25%, with differences under 50% off and 85% right in sign). Trends between faces are barely tested. No measured case had a halogen, a precursor or a large ligand, or was on Mo or a compound."], "members": [{"member": "CoAl(110)", "rev-vdW-DF2": -0.34, "r²SCAN+rVV10": -0.56, "optB88-vdW": -0.25, "RPBE": -0.24}, {"member": "Mo(110)", "rev-vdW-DF2": -0.39, "r²SCAN+rVV10": -0.46, "optB88-vdW": -0.35, "RPBE": -0.38}], "agreement": {"margin": 0.05, "all methods but RPBE": {"on_each_member's_sign": {"agree": 2, "disagree": 0}, "on_each_pair's_order": {"agree": 0, "disagree": 1}}, "all methods": {"on_each_member's_sign": {"agree": 2, "disagree": 0}, "on_each_pair's_order": {"agree": 0, "disagree": 1}}, "r²SCAN+rVV10 against rev-vdW-DF2": {"on_each_member's_sign": {"agree": 2, "disagree": 0}, "on_each_pair's_order": {"agree": 0, "disagree": 0, "too_close_to_tell": 1}, "mean_difference": -0.145, "mean_absolute_difference_as_percent_of_the_mean_size": 39.7, "mean_absolute_difference_in_changes_between_members_as_percent_of_their_mean_size": null}, "optB88-vdW against rev-vdW-DF2": {"on_each_member's_sign": {"agree": 2, "disagree": 0}, "on_each_pair's_order": {"agree": 0, "disagree": 0, "too_close_to_tell": 1}, "mean_difference": 0.065, "mean_absolute_difference_as_percent_of_the_mean_size": 17.8, "mean_absolute_difference_in_changes_between_members_as_percent_of_their_mean_size": null}, "RPBE against rev-vdW-DF2": {"on_each_member's_sign": {"agree": 2, "disagree": 0}, "on_each_pair's_order": {"agree": 0, "disagree": 0, "too_close_to_tell": 1}, "mean_difference": 0.055, "mean_absolute_difference_as_percent_of_the_mean_size": 15.1, "mean_absolute_difference_in_changes_between_members_as_percent_of_their_mean_size": null}}}, {"quantity": "the barrier, as the rise from the reactants to the highest of them, the top and the products, in eV", "methods_and_checks": ["Plane-wave PAW DFT. rev-vdW-DF2 made the structures and vibrations, from starts that learned potentials proposed, and r²SCAN+rVV10, optB88-vdW and RPBE are single points on those structures. optB88-vdW is close kin to rev-vdW-DF2, so their agreement shows little, and RPBE has no dispersion, so it binds large fragments too weakly. A star marks what is adsorbed. Each fragment is alone in its cell on a clean face, where a film that grows is crowded and rough. Energies are electronic, with no zero-point energy unless they say so. Against 15 barriers of small molecules on Ru, Rh, Ir and NiAl, derived from measurements (three are those of functionals that match molecular beams, one of them RPBE), the mean absolute error was 0.41 eV (46% of the mean size) in rev-vdW-DF2, 0.50 (55%) in r²SCAN+rVV10, 0.35 (39%) in optB88-vdW and 0.16 (18%) in RPBE. On average rev-vdW-DF2 put the 7 from the gas 0.56 eV (77%) too low, the 5 splittings on the surface 0.29 eV (31%) too low and the 3 recombinations 0.28 eV (22%) too high. In rev-vdW-DF2, 29 differences between them of over 0.2 eV (0.87 on average) were 58% off, and 86% had the right sign. So rev-vdW-DF2 missed our pass mark (0.2 eV and 25%, with differences under 50% off and 85% right in sign). RPBE met it. Trends between faces are barely tested. No measured case had a halogen, a precursor or a large ligand, or was on Mo or a silicide."], "members": [{"member": "CoAl(110)", "rev-vdW-DF2": 0.7, "r²SCAN+rVV10": 0.59, "optB88-vdW": 0.78, "RPBE": 0.8}, {"member": "Mo(110)", "rev-vdW-DF2": 0.58, "r²SCAN+rVV10": 0.6, "optB88-vdW": 0.64, "RPBE": 0.63}], "agreement": {"margin": 0.05, "all methods but RPBE": {"on_each_member's_sign": {"agree": 2, "disagree": 0}, "on_each_pair's_order": {"agree": 0, "disagree": 0, "too_close_to_tell": 1}}, "all methods": {"on_each_member's_sign": {"agree": 2, "disagree": 0}, "on_each_pair's_order": {"agree": 0, "disagree": 0, "too_close_to_tell": 1}}, "r²SCAN+rVV10 against rev-vdW-DF2": {"on_each_member's_sign": {"agree": 2, "disagree": 0}, "on_each_pair's_order": {"agree": 0, "disagree": 0, "too_close_to_tell": 1}, "mean_difference": -0.045, "mean_absolute_difference_as_percent_of_the_mean_size": 10.2, "mean_absolute_difference_in_changes_between_members_as_percent_of_their_mean_size": 108.3}, "optB88-vdW against rev-vdW-DF2": {"on_each_member's_sign": {"agree": 2, "disagree": 0}, "on_each_pair's_order": {"agree": 1, "disagree": 0}, "mean_difference": 0.07, "mean_absolute_difference_as_percent_of_the_mean_size": 10.9, "mean_absolute_difference_in_changes_between_members_as_percent_of_their_mean_size": 16.7}, "RPBE against rev-vdW-DF2": {"on_each_member's_sign": {"agree": 2, "disagree": 0}, "on_each_pair's_order": {"agree": 1, "disagree": 0}, "mean_difference": 0.075, "mean_absolute_difference_as_percent_of_the_mean_size": 11.7, "mean_absolute_difference_in_changes_between_members_as_percent_of_their_mean_size": 41.7}}}]}